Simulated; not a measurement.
{"formula": "LiI·H2O", "space_group": "Pmma", "property": "one free layer's structure and bands, and the energy to peel it off the crystal", "method": {"name": "r²SCAN+rVV10, with HSE06 for the gap that is marked so", "program": "dft", "known_error": "In our tests its exfoliation energies lay within the wide scatter of measurements for three crystals and 35% under the one measurement for a fourth, the gaps of 11 monolayers were on average a fifth narrower than tunnelling spectra give on a substrate (which itself narrows them), and the ionisation energies of three dichalcogenides were within 0.15 eV of the usual values on a substrate, so that with the narrow gaps their affinities came out 0.4 to 0.6 eV too large, while wide-gap BN's ionisation energy was 1.5 eV too small. Those tests were all without HSE06."}, "notes": ["Energies are for each Å² that the layer has in the crystal.", "The layers touch through hydrogen atoms and may be held by hydrogen bonds, which hold none of the crystals in our tests.", "The layer's other figures leave out spin–orbit coupling.", "The shortest contact between the crystal's layers is H–I.", "The layer was relaxed with about 14 Å of vacuum between its images, keeping its symmetry, and wasn't tested for distortions or unstable vibrations. Its cell is converged to about 0.3% by its stress, with any steps made between relaxations in fixed cells.", "The space group and the ground state are the bulk crystal's, as are the sizes of the errors in the later notes, though their warnings about the method hold for the layer too.", "The remaining notes are on the crystal's structure and ground state.", "The gap in r²SCAN+rVV10 is typically 20 to 30% too narrow, by our tests.", "With spin–orbit coupling a gap in r²SCAN+rVV10 is usually too narrow, so it needn't be nearer the real one than the gap without."], "caution": "Some of these results are doubtful; see the notes after them.", "structure": {"free_layer": {"layer_group_in_its_standard_setting": "pmma", "cell": {"a": 4.356, "b": 5.829, "gamma": 90.0}, "columns": ["element", "x", "y", "height_Å"], "atoms": [["Li", 0.0, 0.0, 0.0], ["Li", 0.0, 0.5, 0.0], ["O", 0.0, 0.75, -1.342], ["O", 0.0, 0.25, 1.342], ["H", 0.1774, 0.75, -1.922], ["H", 0.8226, 0.75, -1.922], ["H", 0.1774, 0.25, 1.922], ["H", 0.8226, 0.25, 1.922], ["I", 0.5, 0.25, -1.555], ["I", 0.5, 0.75, 1.555]], "relaxed_in": "r²SCAN+rVV10"}, "bulk_crystal": {"cell": {"a": 6.273, "b": 4.313, "c": 5.595}, "sites": [["Li", "2a", 0, 0, 0], ["O", "2e", 0.25, 0, 0.234], ["H", "4k", 0.25, 0.1771, 0.343], ["I", "2f", 0.25, 0.5, 0.7431]], "relaxed_in": "r²SCAN+rVV10", "starting_structure": "a calculated one from the Materials Project"}}, "values": {"exfoliation_energy_meV_per_Å2": 31.9, "exfoliation_energy_meV_per_atom": 86, "layer_band_gap_eV": 3.77, "layer_gap_is_direct": true, "layer_valence_top_at": "Γ", "layer_conduction_bottom_at": "Γ", "layer_band_gap_hse06_eV": 4.17, "layer_band_gap_with_spin_orbit_eV": 3.66, "layer_ionisation_energy_eV": 5.8, "layer_electron_affinity_eV": 2.03, "layer_magnetic_order": "none", "layer_thickness_between_outermost_nuclei_Å": 3.84, "layer_strain_when_freed_percent": {"least": -7.1, "greatest": 1.0}, "layer_spacing_in_the_crystal_Å": 5.59, "shortest_contact_between_layers_Å": 2.64}, "ground_state": {"method": "r²SCAN+rVV10", "program": "dft", "energy_above_hull_meV_per_atom": 0, "magnetic_order": "none"}, "notes_on_the_results": {"notes": ["Where the edges lie is less sure than the gap, since other valleys may come close.", "In HSE06, by the DFT code, at the same positions and without spin–orbit coupling, the layer's gap is 4.17 eV, direct or nearly so. The crystal's gap in HSE06 is 4.81 eV.", "In the DFT code's r²SCAN+rVV10, the layer's gap is 3.66 eV with spin–orbit coupling and 3.77 eV without."]}, "run_times": {"this_property": ["r²SCAN+rVV10 single point, 13 runs (10 atoms): from 5 s (120 k-points) to 11 s (24 k-points, cell with vacuum) on 4 vCPUs (AMD EPYC), summing to 92 s.", "r²SCAN+rVV10 relaxation in a fixed cell, 7 runs (10 atoms, 24 k-points, cell with vacuum): from 9 s to 19 s (both of those: 4 steps) on 4 vCPUs (AMD EPYC), summing to 93 s.", "r²SCAN+rVV10 relaxation in a fixed cell, 2 runs (10 atoms, 120 k-points): 7 s (6 steps) and 11 s (8 steps) on 16 vCPUs (AMD EPYC).", "r²SCAN+rVV10 single point with band energies, 2 runs (10 atoms, 24 k-points, bands at 43 k-points, cell with vacuum): 7 to 10 s each on 16 vCPUs (AMD EPYC).", "r²SCAN+rVV10 single point with band energies, 2 runs (10 atoms, 24 k-points, bands at 8 k-points, cell with vacuum): 8 s each on 4 vCPUs (AMD EPYC).", "HSE06 single point with band energies, 2 runs (10 atoms): 10 s (54 k-points, bands at 3 k-points) and 11 s (18 k-points, bands at 2 k-points) on 16 vCPUs (AMD EPYC).", "r²SCAN+rVV10+SOC single point with band energies, 2 runs (10 atoms, 16 k-points, cell with vacuum): 8 s (with a search for the band edges over many further k-points) and 9 s (bands at 13 k-points) on 16 vCPUs (AMD EPYC).", "Together these used 33 vCPU-minutes."]}}